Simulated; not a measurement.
{"material": "Co₂Al₉", "family": "compounds of solder joints and wire bonds", "design": {"compound": "Co2Al9", "pad": "Co", "solder": "Al"}, "formula": "Co2Al9", "started_from": "a structure of the plain compound from a list of calculated crystals, which a learned potential may have relaxed", "space_group_of_that_start": "P2_1/c", "method": "r²SCAN, at 0 K, with the cell and atoms relaxed and without spin–orbit coupling", "check_against_measurements": {"summary": "For plain compounds the change of volume passed its check against diffraction, where differences between two missed by 1.6 percentage points (root mean square, 106 crystals), or 2.1 for those of Fe and Co (19). Differences in the heat missed calorimetry's by 11 kJ for each mole of atoms on 44 crystals, and by 9 on 8 of Fe and Co. Young's modulus was compared with measurements on 15, one of them calculated in another structure, while Fe₃Al, tried later, gave no value. The energy above rivals is unchecked.", "properties": {"change of volume": {"bar": "met", "least_change_taken_as_resolved": "2.2 percentage points"}, "heat of reaction": {"bar": "missed, with an error in a change of 11 kJ for each mole of atoms, against a bar of 8 and 27 for predicting no change", "least_change_taken_as_resolved": "11.1 kJ/mol of atoms"}, "Young's modulus": {"bar": "missed, with an error in a ratio of a factor of 1.33, against a bar of 1.22 and 1.58 for predicting no change", "least_change_taken_as_resolved": "34%"}}}, "warnings": "The compound is in the lowest of the ordered structures that were tried, which isn't always the one that is known, and it may form only when hot or under pressure. Most measured compounds of Cu, Ni, Fe and Co give out more heat than is calculated, so a positive heat needn't mean that one doesn't form. The rivals are the elements and a list of binary compounds, calculated in the same way, with no solid solutions or ternary compounds. Phonons aren't tested.", "volume_change_on_forming_from_the_solid_elements_percent": -1.75, "heat_of_formation_kJ_per_mole_of_atoms": -27.88, "energy_above_its_rivals_kJ_per_mole_of_atoms": -2.28, "rivals_lowest_mixture_by_shares_of_the_atoms": {"Al": 0.364, "Co2Al5": 0.636}, "largest_move_of_an_atom_on_relaxing_angstrom": 0.03, "largest_strain_of_the_cells_shape_percent": 0.2, "passes_the_test_of_stability": true, "test_of_stability": "On relaxing, no atom moves by over 0.6 Å and the cell's shape strains by at most 12%. The crystal also lies at most 5 kJ for each mole of atoms above its rivals, or, if the compound without additives already lies above its own rivals, at most 5 kJ more than that.", "volume_cubic_angstrom_per_atom": 14.689, "density_g_per_cm3": 3.707, "structure_before_relaxing": {"cell_angstrom": [[6.1965, 0.0, 0.0], [0.0, 6.2887, 0.0], [-0.7975, 0.0, 8.5063]], "symbols": ["Al", "Al", "Al", "Al", "Al", "Al", "Al", "Al", "Al", "Al", "Al", "Al", "Al", "Al", "Al", "Al", "Al", "Al", "Co", "Co", "Co", "Co"], "fractional_positions": [[0.5, 0.0, 0.5], [0.5, 0.5, 0.0], [0.09443, 0.03189, 0.23173], [0.90557, 0.53189, 0.26827], [0.90557, 0.96811, 0.76827], [0.09443, 0.46811, 0.73173], [0.41231, 0.70724, 0.2731], [0.58769, 0.20724, 0.2269], [0.58769, 0.29276, 0.7269], [0.41231, 0.79276, 0.7731], [0.11076, 0.80706, 0.50372], [0.88924, 0.30706, 0.99628], [0.88924, 0.19294, 0.49628], [0.11076, 0.69294, 0.00372], [0.2842, 0.38647, 0.4563], [0.7158, 0.88647, 0.0437], [0.7158, 0.61353, 0.5437], [0.2842, 0.11353, 0.9563], [0.23549, 0.38025, 0.16592], [0.76451, 0.88025, 0.33408], [0.76451, 0.61975, 0.83408], [0.23549, 0.11975, 0.66592]]}, "structure_after_relaxing": {"cell_angstrom": [[6.1447, 0.0, 0.0122], [0.0, 6.2342, 0.0], [-0.7741, 0.0, 8.4343]], "symbols": ["Al", "Al", "Al", "Al", "Al", "Al", "Al", "Al", "Al", "Al", "Al", "Al", "Al", "Al", "Al", "Al", "Al", "Al", "Co", "Co", "Co", "Co"], "fractional_positions": [[0.5, 0.0, 0.5], [0.5, 0.5, -0.0], [0.09336, 0.03631, 0.23307], [0.90664, 0.53631, 0.26693], [0.90664, 0.96369, 0.76693], [0.09336, 0.46369, 0.73307], [0.41256, 0.7103, 0.27031], [0.58744, 0.2103, 0.22969], [0.58744, 0.2897, 0.72969], [0.41256, 0.7897, 0.77031], [0.10951, 0.80851, 0.50272], [0.89049, 0.30851, 0.99728], [0.89049, 0.19149, 0.49728], [0.10951, 0.69149, 0.00272], [0.2841, 0.38598, 0.45662], [0.7159, 0.88598, 0.04338], [0.7159, 0.61402, 0.54338], [0.2841, 0.11402, 0.95662], [0.23633, 0.38225, 0.16661], [0.76367, 0.88225, 0.33339], [0.76367, 0.61775, 0.83339], [0.23633, 0.11775, 0.66661]]}, "hill_moduli_GPa": {"young": 203.5, "bulk": 115.8, "shear": 84.3}, "elastic_constants_in_the_relaxed_structures_axes_GPa": [[233.0, 61.0, 47.8, 0.0, -16.6, -0.0], [61.0, 234.5, 62.5, 0.0, 2.5, 0.0], [47.8, 62.5, 237.7, 0.0, -11.2, -0.0], [0.0, 0.0, 0.0, 94.6, 0.0, 3.9], [-16.6, 2.5, -11.2, 0.0, 73.7, 0.0], [-0.0, 0.0, -0.0, 3.9, 0.0, 79.1]], "elasticity": "Voigt order xx, yy, zz, yz, xz, xy, with engineering shears, from stresses under strains of about 1% with the atoms relaxed. The moduli are Hill's means for random grains.", "run_times": ["r²SCAN relaxation of the cell, 2 runs (22 atoms): 72 to 84 s each on 16 vCPUs (AMD EPYC).", "r²SCAN relaxation in a strained cell, 8 runs (22 atoms): 85 to 231 s each on 16 vCPUs (AMD EPYC, Intel Xeon).", "r²SCAN relaxation in a strained cell, 2 runs (22 atoms): 84 to 86 s each on 60 vCPUs (AMD EPYC).", "r²SCAN bands in the DFT code (22 atoms): 29 s on 16 vCPUs (AMD EPYC)."]}